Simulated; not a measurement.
{"formula": "YAgTe2", "space_group": "P-42_1m", "property": "effective masses", "method": {"name": "r²SCAN+rVV10 without spin–orbit coupling or phonons, as the bare bands' conductivity masses, averaged over each edge's carriers at 300 K", "program": "The DFT code and BoltzTraP2 26.3.1", "known_error": "In our tests against HSE06 with spin–orbit coupling, r²SCAN's mean masses were 8% off for the electrons of 12 semiconductors and 13% off for the holes of nine, which were mostly too light."}, "notes": ["A carrier's mass is the harmonic mean over directions.", "The distance to the next band is the least at one k-point, among the states within 0.1 eV of the edge.", "Spin–orbit coupling on its heavy atoms can change the masses markedly.", "Coordinates of k are in the reciprocal axes of the conventional cell.", "The remaining notes are on the crystal's structure and ground state.", "r²SCAN+rVV10 puts Cu's and Ag's filled d levels too high, so such a compound's gap is typically 0.6 to 1.1 eV too narrow, and can close."], "caution": "The crystal's structure or ground state is in some doubt; see the notes after the results.", "structure": {"cell": {"a": 7.112, "c": 4.634}, "sites": [["Ag", "2a", 0, 0, 0], ["Y", "2c", 0, 0.5, 0.2], ["Te", "4e", 0.2026, 0.7026, 0.7127]], "relaxed_in": "r²SCAN+rVV10", "starting_structure": "a calculated one from the Materials Project"}, "values": {"electron_mass_mₑ": 0.54, "electron_masses_by_direction_mₑ": {"in the ab plane": 0.7, "along c": 0.38}, "electron_density_of_states_mass_mₑ": 0.73, "effective_density_of_conduction_states_at_300_K_per_cm3": 1.6e+19, "conduction_bottom_at": "near k = (0, 0, 0.04)", "distance_to_the_next_conduction_band_eV": 0.05, "hole_mass_mₑ": 0.44, "hole_masses_by_direction_mₑ": {"in the ab plane": 0.5, "along c": 0.36}, "hole_density_of_states_mass_mₑ": 0.43, "effective_density_of_valence_states_at_300_K_per_cm3": 7.2e+18, "valence_top_at": "Γ", "distance_to_the_next_valence_band_eV": 0.16}, "ground_state": {"method": "r²SCAN+rVV10", "program": "dft", "energy_above_hull_meV_per_atom": 2, "magnetic_order": "none"}, "notes_on_the_results": {"notes": ["The remaining notes are on the crystal's structure and ground state.", "Only estimates put some other structures of this formula higher, so one may still be lower. They rest on stored DFT results in the DFT code's r²SCAN, shifted by a fit to the scale of the DFT code's r²SCAN+rVV10. Only the shift depends on structures that a learned potential relaxed."]}, "run_times": {"this_property": ["r²SCAN+rVV10 single point with band energies, 2 runs (8 atoms, 48 k-points): 8 s (bands at 1 k-point) and 13 s (bands at 36 k-points) on 4 vCPUs (AMD EPYC).", "r²SCAN+rVV10 single point with band energies, 5 runs (8 atoms, 48 k-points): from 13 s (bands at 146 k-points) to 52 s (bands at 320 k-points) on 16 vCPUs, summing to 2.9 min.", "BoltzTraP2, band interpolation and Boltzmann transport (8 atoms, 6 bands, 505 irreducible k-points): 9 s on 4 vCPUs (AMD EPYC).", "Together these used 49 vCPU-minutes."]}}